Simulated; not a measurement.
{"formula": "CsNaZrCl6", "space_group": "P-31c", "property": "electric field gradients and quadrupole couplings", "method": {"name": "r²SCAN+rVV10", "program": "dft", "known_error": "In our tests on 74 crystals, 83 quadrupole couplings of various elements lay typically 10% from the measured ones, and within 25% four times in five, though small ones can be far off."}, "notes": ["The gradients are for atoms at rest. Vzz is the tensor's principal value of largest size. A coupling is the size of eQVzz/h, for the isotope's tabulated quadrupole moment Q (Stone, IAEA, INDC(NDS)-0833, 2021).", "The remaining notes are on the crystal's structure and ground state.", "The gap of a halide in r²SCAN+rVV10 is typically 25 to 35% too narrow, by our tests."], "values": {"sites": {"Cs": {"Vzz_1e21_V_per_m2": -4.38, "asymmetry": 0.0, "isotope": "133Cs", "quadrupole_coupling_size_MHz": 0.363, "highest_NQR_line_MHz": 0.078}, "Na": {"Vzz_1e21_V_per_m2": 0.195, "asymmetry": 0.0, "isotope": "23Na", "quadrupole_coupling_size_MHz": 0.49, "highest_NQR_line_MHz": 0.245}, "Zr": {"Vzz_1e21_V_per_m2": -0.76, "asymmetry": 0.0, "isotope": "91Zr", "quadrupole_coupling_size_MHz": 3.25, "highest_NQR_line_MHz": 0.975}, "Cl": {"Vzz_1e21_V_per_m2": 5.92, "asymmetry": 0.09, "Vzz_axis": "towards a neighbouring Zr", "isotope": "35Cl", "quadrupole_coupling_size_MHz": 11.7, "highest_NQR_line_MHz": 5.86}}}, "structure": {"cell": {"a": 6.884, "c": 14.897}, "sites": [["Cs", "2b", 0, 0, 0], ["Na", "2c", "1/3", "2/3", 0.25], ["Zr", "2d", "2/3", "1/3", 0.25], ["Cl", "12i", 0.0301, 0.3864, 0.653]], "relaxed_in": "r²SCAN+rVV10", "starting_structure": "a calculated one from the Alexandria database"}, "ground_state": {"method": "r²SCAN+rVV10", "program": "dft", "energy_above_hull_meV_per_atom": 49, "magnetic_order": "none"}, "notes_on_the_results": {"notes": ["Among the atoms of Cl, Vzz lies along 6 different directions.", "By Löwdin's projections, Cl's p orbital along the axis of Vzz holds 1.75 electrons, and the two across it 1.87 each on average. These counts move charge from anions to cations, so they compare only between sites with like neighbours, and to about 0.03 electron. In our tests an imbalance of under 0.2 electron followed the gradient poorly."]}, "run_times": {"this_property": ["r²SCAN+rVV10 single point with electric field gradients (18 atoms, 75 k-points): 6 s on 16 vCPUs (AMD EPYC).", "r²SCAN+rVV10 single point (18 atoms, 75 k-points): 15 s on 16 vCPUs (Intel Xeon).", "Together these used 5.6 vCPU-minutes."]}}